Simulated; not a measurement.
{"formula": "FeAs2O6", "space_group": "C2/m", "property": "dielectric response", "method": {"name": "r²SCAN+U (U = 2.5 eV on Fe) finite displacements for the vibrations and the Born charges, by forces and Berry phases, and HSE06 perturbation theory for the electronic permittivity, at 0 K, in its magnetic order", "program": "dft", "known_error": "In our tests of this method on magnetic insulators in which HSE06 gave a value, most of them with a U, the electronic permittivity was typically 5% from the measured one (12 crystals, whose mean errors reached 10%), and the static one typically 7% (15, many measured at room temperature, whose mean errors reached 21%)."}, "notes": ["Perturbation theory here doesn't take r²SCAN with spin, so the electronic permittivity is HSE06's, on the same structure.", "The indices and the reflectance, at normal incidence, hold well below the gap and above the vibrations, and the polarisability is by Clausius and Mossotti's relation. A single permittivity is a mean over directions, and the single index and the reflectance follow from the mean electronic permittivity. The principal indices are listed lowest first, and the birefringence is their spread.", "Tensors have x along a and y in the plane of a and b, and a Born tensor is that of the atom at its site's listed position, with a row for each direction of the field. An element's sites are numbered in the structure's order.", "The listed frequencies are harmonic, at Γ and transverse, with each degenerate set given once. Stability away from Γ wasn't calculated.", "The remaining notes are on the crystal's structure and ground state.", "In our tests on oxides, the gap in r²SCAN with a U missed measured ones by 0.5 eV on average, and was about as often too wide as too narrow.", "r²SCAN+U can choose the wrong magnetic order, or give one to a crystal that really has none.", "With a U, an order of the d orbitals can distort a crystal far more than it really does."], "caution": "The crystal's structure or ground state is in some doubt; see the notes after the results.", "values": {"static_permittivity": 10.4, "electronic_permittivity": 3.75, "ionic_permittivity": 6.64, "refractive_index": 1.94, "principal_refractive_indices": [1.835, 1.985, 1.987], "birefringence": 0.152, "reflectance_below_the_gap": 0.102, "electronic_polarisability_Å3_per_formula_unit": 10.5, "static_permittivity_tensor": [[11.4, 0, -0.33], [0, 11.4, 0], [-0.33, 0, 8.3]], "electronic_permittivity_tensor": [[3.95, 0, 0.05], [0, 3.94, 0], [0.05, 0, 3.37]], "born_charges_e": [{"site": "Fe", "mean": 2.55, "tensor": [[2.32, 0, -0.12], [0, 2.45, 0], [-0.11, 0, 2.87]]}, {"site": "As", "mean": 4.35, "tensor": [[4.97, 0, -0.01], [0, 4.94, 0], [-0.02, 0, 3.14]]}, {"site": "O1", "mean": -1.84, "tensor": [[-1.71, 0, -0.4], [0, -2.3, 0], [-0.45, 0, -1.52]]}, {"site": "O2", "mean": -1.89, "tensor": [[-2.21, 0.27, 0.23], [0.27, -1.94, 0.38], [0.26, 0.43, -1.53]]}], "infrared_active_frequencies_cm-1": [189, 191, 195, 353, 372, 372, 542, 547, 609, 615, 640, 702], "permittivity_that_each_adds": [0.5, 0.49, 1.08, 0.02, 1.16, 1.23, 0.82, 0.83, 0.01, 0.0, 0.49, 0.0], "other_optical_frequencies_cm-1": [194, 308, 317, 417, 419, 438, 535, 541, 627, 731, 733, 744], "highest_polar_longitudinal_frequency_cm-1": 777}, "structure": {"cell": {"a": 4.809, "b": 8.278, "c": 4.603, "beta": 90.14}, "sites": [["Fe", "2a", 0, 0, 0], ["As", "4h", 0, 0.3331, 0.5], ["O", "4i", 0.3658, 0, 0.2795], ["O", "8j", 0.1831, 0.1822, 0.7195]], "relaxed_in": "r²SCAN+U (U = 2.5 eV on Fe)", "starting_structure": "a calculated one, made by putting other elements into a structure from the Materials Project or the Crystallography Open Database and relaxing it with the learned potential PET-OMat"}, "ground_state": {"method": "r²SCAN+U", "program": "dft", "energy_above_hull_meV_per_atom": 0, "magnetic_order": "antiferromagnetic"}, "notes_on_the_results": {"notes": ["Of the 6.64 that the ions add to the mean permittivity, 1.23 comes from the vibration at 372 cm⁻¹ (kinetic energy 78% O and 22% As), 1.16 from that at 372 cm⁻¹ (79% O and 21% As) and 1.08 from that at 195 cm⁻¹ (76% Fe and 18% O). The lowest vibration that adds 0.1 or more is at 189 cm⁻¹ (81% Fe and 12% As), and adds 0.50. The polar vibrations' mean frequency, weighted by what each adds and taken over inverse squares, is 288 cm⁻¹.", "The lowest optical vibration's kinetic energy is 81% Fe and 12% As, and the highest one's 98% O.", "The structure's symmetry forbids piezoelectricity.", "For comparison, the crystal was relaxed again and calculated wholly in PBEsol, with a U of 3.5 eV on Fe. Its volume there is 0.2% larger. Its gap on the k-mesh is then 1.58 eV. That gives a mean electronic permittivity of 4.35 and a static one of 11.6, with the lowest vibration at 180 cm⁻¹. That relaxation, and any run in PBEsol with phonons or Berry phases, count in this record's times, but not in its values.", "The remaining notes are on the crystal's structure and ground state.", "The crystal's structure is within 0.1 Å of space group P-31m.", "The crystal's relaxation began in space group P-31m with 9 atoms in the primitive cell, and didn't keep that symmetry.", "Learned potentials relaxed some other structures of this formula and put them higher, and DFT didn't calculate them, so one may still be lower."]}, "run_times": {"this_property": ["r²SCAN+U finite-difference Γ-point phonons with their ground state (18 atoms, 108 k-points, spin-polarised): 5.4 min on 16 vCPUs (AMD EPYC).", "r²SCAN+U single point with Berry-phase polarisation, 17 runs (18 atoms, 144 k-points, spin-polarised): 9 to 84 s each on 16 vCPUs, summing to 13 min.", "HSE06 single point (18 atoms, 24 k-points, spin-polarised): 2.4 min on 16 vCPUs (AMD EPYC).", "HSE06 DFPT permittivity and Born charges with their ground state (18 atoms, 24 k-points, further k-points of its own for the field's response, spin-polarised): 5.2 min on 16 vCPUs (AMD EPYC).", "PBEsol+U single point, 4 runs (18 atoms, spin-polarised): from 8 s (32 k-points, light settings) to 15 s (60 k-points) on 4 vCPUs (AMD EPYC), summing to 44 s.", "PBEsol+U search for the lowest filling of the orbitals, 2 runs (18 atoms, 18 k-points, spin-polarised, light settings): 6 to 20 s each on 4 vCPUs (AMD EPYC).", "PBEsol+U relaxation, 2 runs (18 atoms, spin-polarised): 14 s (192 k-points, 2 steps) and 16 s (60 k-points, 7 steps) on 16 vCPUs (AMD EPYC).", "PBEsol+U single point with band energies, 2 runs (18 atoms, 192 k-points, spin-polarised): 11 s (bands at 10 k-points) and 17 s (bands at 120 k-points) on 16 vCPUs (AMD EPYC).", "PBEsol+U DFPT Γ-point phonons, permittivity and Born charges with their ground state (18 atoms, 108 k-points, 144-point k-mesh for the field's response in a reduced basis, spin-polarised): 26 min on 16 vCPUs (AMD EPYC).", "Together these used 14 vCPU-hours."]}}